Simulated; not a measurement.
{"title": "Selective deposition: MoCl₅ [molybdenum pentachloride] on a layer of the inhibitor SiMe₃(NMe₂) [(dimethylamino)trimethylsilane] on amorphous SiO₂ with 4.1 OH per nm²", "layer": {"each_molecule_binds_by": "SiMe₃(NMe₂) + H* → SiC₃H₉* + C₂H₇N", "molecules_in_the_full_cell": 4, "molecules_per_nm2": 2.8, "note": "The layer is taken as given here, whether or not it would form and last at a process's temperature."}, "notation": "A star marks what is bound to the surface, and an inhibitor's group is written as its formula in square brackets.", "series": [{"series": "Selective deposition: MoCl₅ [molybdenum pentachloride] on a layer of SiMe₃(NMe₂) [(dimethylamino)trimethylsilane] on each surface", "what_changes": "the surface"}, {"series": "Selective deposition: each precursor on a layer of SiMe₃(NMe₂) [(dimethylamino)trimethylsilane] on amorphous SiO₂ with 4.1 OH per nm²", "what_changes": "the precursor"}, {"series": "Selective deposition: MoCl₅ [molybdenum pentachloride] on a layer of each inhibitor on amorphous SiO₂ with 4.1 OH per nm²", "what_changes": "the inhibitor"}], "method": {"slab": "The slab was cut from a glass that the learned potential PET-MAD-S 1.6 quenched from the melt, and that r²SCAN+rVV10 relaxed to zero stress. Its lower part is held, and the cut bonds there are capped with H or OH. That potential chose which silanols to condense, and annealed the top, and r²SCAN+rVV10 then chose among several forms. Learned potentials proposed the layer's packing. For this record DFT relaxed all but the 34 held atoms of the slab's 149 (Si₃₃C₁₂H₄₄O₆₀), in a periodic cell of 12.05 by 12.04 Å at 91° (1.45 nm²) that is 30 Å high. Those atoms and that height are the full layer's.", "dft": "Plane-wave PAW DFT, with a cutoff of 540 eV (around which the plane waves fade out), the Γ point alone, Gaussian smearing of 0.01 eV and a dipole correction. Each gas is one molecule in a box, at the same cutoff. Structures were converged on r²SCAN+rVV10's own forces, to 0.05 eV/Å, or at worst 0.1, unless a doubt says otherwise, by our optimiser, in which a learned potential only chooses the next point. Each energy is then a single point with a search for lower electronic states, magnetic ones included. The values in HSE06-D3(BJ), optB88-vdW and rev-vdW-DF2 are such single points on r²SCAN+rVV10's structures, and not those methods' own minima or saddles.", "search": "The structures were proposed by the potential PET-MAD (PET-MAD-S 1.6, learned from r²SCAN without spin), with D3(BJ) added. For binding, the whole precursor was dropped on the layer from up to 32 starts, and the lowest were briefly annealed with the layer. A reaction's own start counts as bound too, unless the potential's way in to it has a hump that would hinder it. A lower start behind such a hump is noted, or listed as a reaction if it binds by over 1.8 eV. Each search's energies count from the lowest, in DFT, of a few forms of the layer alone, among them any lower one that it had itself made. These reactions were searched, unless a note says otherwise: the sort that is fastest on the clean face and up to two others, at the roomiest places that the layer leaves, and the likeliest of a few sorts of attack on the inhibitor. For each, the precursor was lowered into the layer from up to 32 starts, held with its bonds half made, and annealed. The lowest structures were climbed to saddles, or scanned along those bonds. Where the top was low, the precursor was also drawn back out by stages, to look for a higher point on its way in. DFT then converged the best path's top and its products, but didn't follow the path between them. A saddle has a negative curvature in DFT along the reacting bonds, and may have soft unstable motions besides. Where none was reached, the top is a structure that springs held, without the springs' energy, which can lie above or below the true saddle. Where the way in has a top too, the values are for the one whose free energy at 500 K is estimated to be higher, and each rate takes whichever is higher by its own method and temperature. A second learned potential also annealed some of the best structures, and its structure is used where DFT found that clearly lower. A lower pose or path, or another reaction altogether, may exist.", "warnings": "The optimiser's points go through the program's interface for dynamics, which can warn of a trajectory's energy whenever the search jumps to an unrelated structure. A real change of electronic state at a given structure shows against its single point, and is then listed as a doubt.", "states": "All of these are r²SCAN+rVV10's, unless a key names another method. An atom's number is its place in the cell, and a bonded neighbour is any atom within about 1.3 times the sum of the covalent radii, which at a saddle can be a mere contact. Energies count from the surface before the step, with any arriving gas far away. Atoms' moments are Hirshfeld's. A slab's gap and edges are those of the whole thin slab at its k-points, surface states and underside included, so they aren't the material's own. The dipole is the whole cell's, and is positive where its positive end is on top. The room above a site is the mean distance to the inhibitors' nearest heavy atom from points 1.5, 3 and 4.5 Å above it, each counted up to 6 Å. Positions are those of the precursor and the atoms that hold it, with the vacuum along +z.", "rates": "Rates are by transition-state theory, from each named method's energies on r²SCAN+rVV10's structures, with a value for each temperature. The spread is the range of the methods' logarithms. rev-vdW-DF2 and optB88-vdW are close kin, so their agreement shows little. Gases are ideal, with their translation, rigid rotation, symmetry number and spin. Calculated vibrations are r²SCAN+rVV10's harmonic ones, of the whole molecule and of the surface's light atoms that it engages. A small imaginary one counts as real, and any under 50 cm⁻¹ is raised to that. Vibrations from the clean face are r²SCAN+rVV10's harmonic ones for the same sort of state without the inhibitor, so they leave out any entropy that crowding takes. Estimated vibrations come from a rule of ours, which turns a gas's rigid motions into soft vibrations and is fitted to calculated ones, so their prefactors are only typical ones. On 919 calculated states, most of them outside that fit, it misses the free energy's thermal part by 12% on average (about 13-fold in a rate at 280 °C), and by far more with bulky ligands, so it's shifted to match a like calculated state where there is one. Every site is taken to cover 0.2 nm², to match the calculated one, to ignore its neighbours and to trap each molecule that strikes it while it's empty. Desorption follows from that by detailed balance. “At once” marks a constant over kT/h, about 10¹³ s⁻¹, where this theory fails and no spread is given. A reaction's rate is how fast an unreacted site is converted for good, if that were its only reaction. A product can fall back until its by-product leaves, or until a further step uses it up, which is assumed to take a second. Only the time that a site spends unreacted is counted, so a rate can exceed that step's. The rate includes the wait for a molecule, so it can't exceed the collisions, and methods that all reach that limit may still differ on the barrier. Tunnelling, other conformers and a weakly bound molecule's free gliding are left out, so the spread isn't the whole error. These are single steps on an ideal face, and not rates of growth."}, "known_errors": ["This method's transition states missed our check against measurements: r²SCAN+rVV10 put 18 of 19, mostly of small molecules on silicon and metals, lower against the gas than experiments do, and was off by 0.38 eV on average (76% of their mean size, or 3.7 decades in a rate at 250 °C), and rev-vdW-DF2 by 0.30 eV (59%). A second check judged r²SCAN+rVV10's mean errors by pass marks that we fixed beforehand. Its measurements are mostly of small molecules, and its desorptions mostly of weakly bound ones, near 200 K. The 55 free-energy barriers to desorption from metals were 22% off, mostly too high, which passes, but is no better than guessing one value for all (rev-vdW-DF2 was 30% off, mostly too low, and misses). Without Au and Ag r²SCAN+rVV10's error is 32%, which would miss. The 31 on bare oxides and graphite were 18% off, which passes (rev-vdW-DF2 was 29% off, and misses). The 20 prefactors of desorption were 1.5 decades off, mostly too high, which only just passes, but is no better than guessing one value for all. The 16 free-energy barriers to a first reaction on metals were 26% off, mostly too low, which misses (rev-vdW-DF2 was 26% off, mostly too low, and misses). The 14 free-energy barriers to a layer's decomposition on metals were 51% off, mostly too high, which misses, and is no better than guessing one value for all (rev-vdW-DF2 was 50% off, and misses). The worst was four times too high, in a perfect layer that left its fragments no free site, and 3 more layers gave no value. The 10 chances that a precursor reacts at a collision were 4.2 decades off, too high in 8, which misses, and is no better than guessing one value for all (rev-vdW-DF2 was 4.0 decades off, too high in 8, and misses). About half of those references are our estimates from the dose that saturates a face, whereas the calculation is for its best site. The 12 chances that H₂ or CH₄ reacts at a collision with a metal were 1.6 decades off, too high in 12, which passes (rev-vdW-DF2 was 1.0 decades off, too high in 10, and passes). The 43 full layers' densities were 27% off, which misses. On metals the outcome was right for 42 of 43 molecules that react on heating, and 18 of 27 that leave whole, which misses. Another 5 of its slowest cases hadn't ended. No rate was checked for a precursor of Mo, Ru or Hf, on a native oxide, or for any precursor on a layer.", "The layer is one packing in a small periodic cell, on an ideal slab, and a missing molecule repeats in every cell. A real layer has a range of gaps, and boundaries and dirt, and can spread aside to make room. A co-reactant can also change it, as by hydrolysing a silane's remaining ligands. So these numbers don't say whether a real film grows. No barrier in a layer has been checked against a measurement.", "Forty cases on layers were searched again, from another seed and with twice the effort. In r²SCAN+rVV10, 76 bound states moved by 0.06 eV on average (5% of the binding), and three were lower by 0.2 to 0.9 eV. 126 reactions' tops moved by 0.15 eV (13% of their mean distance from the gas's level): 12 were lower by 0.2 to 1.3 eV, and 14 higher by 0.2 to 1.0. So the fastest rate at 250 °C moved over a hundredfold on 17 of 75 faces. Both searches share their potentials and their rules for sites, and can miss the same path.", "Outside the rates, energies are electronic ones, extrapolated to no smearing, with no zero-point, thermal or entropy terms and no spin–orbit coupling. They hold for this slab and coverage, and the slab's size wasn't varied for this case.", "These are calculated steps on ideal slabs, and no forecast of whether or where a film grows, even where the methods agree. A rule that we built on such steps called 22 of 50 published cases of selective deposition rightly (44%), where always saying “no selectivity” gets 25.", "The SiO₂ slab isn't in its lowest form. The values here count from the slab as it was prepared, unless they say otherwise."], "doubts": ["This is one patch of 1.5 nm² of one glass, whose sites differ from each other and from other patches'. It has strained small rings, and hollows about 5 Å deep."], "on_the_full_layer": {"the_layer_alone": {"room_above_the_roomiest_site_Å": 3.2, "gap_eV": {"r²SCAN+rVV10": 5.7, "HSE06-D3(BJ)": 6.59}, "band_edges_from_the_vacuum_eV": {"r²SCAN+rVV10": {"highest_filled": -6.93, "lowest_empty": -1.22}, "HSE06-D3(BJ)": {"highest_filled": -7.57, "lowest_empty": -0.97}}, "dipole_e_Å": 0.06}, "binding": {"value": {"quantity": "adsorption energy of the whole precursor, which is negative where it binds", "eV": {"r²SCAN+rVV10": -0.56, "HSE06-D3(BJ)": -0.73, "optB88-vdW": -0.76, "rev-vdW-DF2": -0.51}, "agreement": "The slab's 4 methods with dispersion agree on the sign, and span 0.25 eV, or 45% of r²SCAN+rVV10's value."}, "held_by": "no bond or hydrogen bond, going by distances", "shortest_distances_Å": {"its Cl to an inhibitor's H": 2.87}, "height_of_its_Mo_above_the_undisturbed_layer's_highest_heavy_atom_Å": 1.3, "bader_charge_of_the_bound_molecule_e": -0.01}, "reactions": [{"sort": "exchange of its Cl with the face's O–H", "equation": "O–H* + MoCl₅ → O–MoCl₄* + HCl"}, {"sort": "an attack across the Si–O bond that anchors the inhibitor", "equation": "O–[C₃H₉Si]* + MoCl₅ → O–MoCl₄* + [C₃H₉Si]Cl", "outcome": "DFT converged a saddle, which in the learned potential leads from the whole precursor to the products. On the way in between the inhibitors, the potential found no hump that lay above both its own top of the reaction and a level 1.1 eV under the gas.", "values": [{"quantity": "energy of the saddle, from the layer and the gas apart", "eV": {"r²SCAN+rVV10": 1.11, "HSE06-D3(BJ)": 1.01, "optB88-vdW": 0.86, "rev-vdW-DF2": 1.22}, "agreement": "The slab's 4 methods with dispersion agree on the sign, and span 0.36 eV, or 32% of r²SCAN+rVV10's value."}, {"quantity": "barrier, from the bound precursor to the saddle", "eV": {"r²SCAN+rVV10": 1.67, "HSE06-D3(BJ)": 1.74, "optB88-vdW": 1.61, "rev-vdW-DF2": 1.73}, "agreement": "The slab's 4 methods with dispersion span 0.13 eV, or 8% of r²SCAN+rVV10's value."}, {"quantity": "reaction energy with all the products on the surface, from the layer and the gas apart", "eV": {"r²SCAN+rVV10": -0.17, "HSE06-D3(BJ)": -0.31, "optB88-vdW": -0.33, "rev-vdW-DF2": 0.03}, "agreement": "The slab's 4 methods with dispersion lie on both sides of zero, and span 0.36 eV, or 212% of r²SCAN+rVV10's value."}, {"quantity": "reaction energy with its last product in the gas, from the layer and the gas apart", "eV": {"r²SCAN+rVV10": 0.11, "HSE06-D3(BJ)": 0.0, "optB88-vdW": 0.24, "rev-vdW-DF2": 0.23}, "agreement": "The slab's 4 methods with dispersion span 0.24 eV, or 218% of r²SCAN+rVV10's value."}], "states": [{"state": "the reaction's top", "energy_eV": 1.11, "lengths_Å": {"Si111–Cl151": 3.61, "Mo150–O96": 1.97, "Si111–O96": 2.84, "Mo150–Cl151": 2.33}, "height_of_its_Mo_above_the_undisturbed_layer's_highest_heavy_atom_Å": -0.5, "bonded_neighbours_Å": {"O96": "Si74 1.64, Mo150 1.97", "Si111": "C116 1.82, C112 1.82, C120 1.83", "Mo150": "O96 1.97, Cl153 2.28, Cl154 2.31, Cl151 2.33, Cl152 2.37, Cl155 2.38", "Cl151": "Mo150 2.33"}, "bader_charges_e": {"O96": -1.39, "Si111": 2.85, "Mo150": 2.25, "Cl151": -0.5}, "moments_muB": {"cell": 1.0, "Mo150": 0.8}, "gap_eV": {"r²SCAN+rVV10": 0.55, "HSE06-D3(BJ)": 1.7}, "dipole_e_Å": -0.55}, {"state": "the products on the surface", "energy_eV": -0.17, "lengths_Å": {"Si111–Cl151": 2.16, "Mo150–O96": 1.84, "Si111–O96": 3.95, "Mo150–Cl151": 2.75}, "height_of_its_Mo_above_the_undisturbed_layer's_highest_heavy_atom_Å": -0.6, "bonded_neighbours_Å": {"O96": "Si74 1.66, Mo150 1.84", "Si111": "C120 1.84, C116 1.84, C112 1.85, Cl151 2.16", "Mo150": "O96 1.84, Cl152 2.25, Cl153 2.28, Cl154 2.33, Cl155 2.36, Cl151 2.75", "Cl151": "Si111 2.16, Mo150 2.75"}, "bader_charges_e": {"O96": -1.26, "Si111": 2.94, "Mo150": 2.24, "Cl151": -0.73}, "moments_muB": {"cell": 1.0, "Mo150": 0.78}, "gap_eV": {"r²SCAN+rVV10": 0.89, "HSE06-D3(BJ)": 2.08}, "dipole_e_Å": -0.36}, {"state": "the surface without what leaves", "energy_eV": 0.11, "lengths_Å": {"Mo150–O96": 1.78}, "height_of_its_Mo_above_the_undisturbed_layer's_highest_heavy_atom_Å": -0.6, "bonded_neighbours_Å": {"O96": "Si74 1.68, Mo150 1.78", "Mo150": "O96 1.78, Cl153 2.26, Cl152 2.27, Cl154 2.30, Cl155 2.34"}, "bader_charges_e": {"O96": -1.21, "Mo150": 2.23}, "moments_muB": {"cell": 1.0, "Mo150": 0.78}, "gap_eV": {"r²SCAN+rVV10": 0.96, "HSE06-D3(BJ)": 2.18}, "dipole_e_Å": -0.22}], "positions_Å": {"the reaction's top": "Si74 7.42 1.91 14.84; O96 7.01 2.83 16.13; Si111 4.44 3.80 15.41; C112 3.57 2.21 15.31; C116 4.09 4.78 16.90; C120 4.81 4.69 13.86; Mo150 7.47 2.63 18.04; Cl151 5.26 2.04 18.45; Cl152 9.67 3.31 17.43; Cl153 8.13 2.44 20.22; Cl154 8.04 0.41 17.74; Cl155 7.01 4.93 18.49"}}], "not_searched": ["The clean face's reaction MoCl₅ → MoCl₄* + Cl* wasn't searched here."], "rates": {"celsius": [250, 400, 550], "gas_pressure_Pa": 10, "log10_collisions_with_a_site_per_second": [4.1, 4.1, 4.0], "the_whole_molecule": {"vibrations": "estimated", "entropy_of_adsorption_J_per_mol_K_at_400_C_and_1_bar": -166, "desorption": {"log10_rate_constant_per_second": {"r²SCAN+rVV10": [12.5, "at once", "at once"], "rev-vdW-DF2": [13.0, "at once", "at once"], "optB88-vdW": [10.6, 12.0, 12.8], "HSE06-D3(BJ)": [10.9, 12.2, 12.9], "spread": [2.4, null, null]}}, "log10_share_of_sites_taken_if_it_did_not_react": {"r²SCAN+rVV10": [-8.3, -9.3, -9.9], "rev-vdW-DF2": [-8.9, -9.7, -10.2], "optB88-vdW": [-6.5, -7.9, -8.7], "HSE06-D3(BJ)": [-6.7, -8.1, -8.9], "spread": [2.4, 1.8, 1.5]}}, "reactions": [{"equation": "O–H* + MoCl₅ → O–MoCl₄* + HCl"}, {"equation": "O–[C₃H₉Si]* + MoCl₅ → O–MoCl₄* + [C₃H₉Si]Cl, where the inhibitor's group is in square brackets", "vibrations": "estimated", "over_its_transition_state_from_the_bound_molecule": {"log10_prefactor_per_second_at_400_C": 12.2, "arrhenius_activation_energy_eV_at_400_C": {"r²SCAN+rVV10": 1.65, "rev-vdW-DF2": 1.71, "optB88-vdW": 1.58, "HSE06-D3(BJ)": 1.72}, "log10_rate_constant_per_second": {"r²SCAN+rVV10": [-3.7, -0.2, 2.1], "rev-vdW-DF2": [-4.3, -0.6, 1.7], "optB88-vdW": [-3.1, 0.3, 2.5], "HSE06-D3(BJ)": [-4.3, -0.7, 1.7], "spread": [1.2, 1.0, 0.8]}}, "log10_reverse_rate_constant_per_second": {"r²SCAN+rVV10": [0.3, 3.2, 5.0], "rev-vdW-DF2": [1.2, 3.9, 5.6], "optB88-vdW": [1.3, 3.9, 5.6], "HSE06-D3(BJ)": [-0.1, 2.8, 4.7], "spread": [1.4, 1.1, 0.9]}, "desorption_of_its_by_product": "at once", "log10_chance_that_a_colliding_molecule_reacts_before_it_leaves": {"r²SCAN+rVV10": [-16.2, -13.6, -11.9], "rev-vdW-DF2": [-17.3, -14.4, -12.6], "optB88-vdW": [-13.7, -11.7, -10.3], "HSE06-D3(BJ)": [-15.2, -12.8, -11.3], "spread": [3.6, 2.7, 2.3]}, "log10_rate_per_site_per_second_if_it_were_the_only_reaction": {"r²SCAN+rVV10": [-12.0, -9.5, -7.8], "rev-vdW-DF2": [-13.1, -10.3, -8.5], "optB88-vdW": [-9.6, -7.6, -6.3], "HSE06-D3(BJ)": [-11.1, -8.7, -7.2], "spread": [3.5, 2.7, 2.2]}}]}}, "on_the_layer_with_one_molecule_missing": {"the_layer_alone": {"room_above_the_roomiest_site_Å": 4.3, "gap_eV": {"r²SCAN+rVV10": 5.64, "HSE06-D3(BJ)": 6.53}, "band_edges_from_the_vacuum_eV": {"r²SCAN+rVV10": {"highest_filled": -7.07, "lowest_empty": -1.43}, "HSE06-D3(BJ)": {"highest_filled": -7.71, "lowest_empty": -1.18}}, "dipole_e_Å": -0.1}, "binding": {"value": {"quantity": "adsorption energy of the whole precursor, which is negative where it binds", "eV": {"r²SCAN+rVV10": -0.66, "HSE06-D3(BJ)": -0.81, "optB88-vdW": -0.86, "rev-vdW-DF2": -0.58}, "agreement": "The slab's 4 methods with dispersion agree on the sign, and span 0.28 eV, or 42% of r²SCAN+rVV10's value."}, "held_by": "no bond or hydrogen bond, going by distances", "shortest_distances_Å": {"its Cl to the face's Si": 3.53}, "height_of_its_Mo_above_the_undisturbed_layer's_highest_heavy_atom_Å": 0.4, "bader_charge_of_the_bound_molecule_e": 0.0}, "reactions": [{"sort": "exchange of its Cl with the face's O–H", "equation": "O–H* + MoCl₅ → O–MoCl₄* + HCl", "outcome": "DFT converged a saddle, which in the learned potential leads from the whole precursor to the products. On the way in between the inhibitors, the potential found no hump that lay above both its own top of the reaction and a level 1.1 eV under the gas.", "values": [{"quantity": "energy of the saddle, from the layer and the gas apart", "eV": {"r²SCAN+rVV10": 0.18, "HSE06-D3(BJ)": 0.19, "optB88-vdW": 0.12, "rev-vdW-DF2": 0.41}, "agreement": "The slab's 4 methods with dispersion agree on the sign, and span 0.29 eV, or 161% of r²SCAN+rVV10's value."}, {"quantity": "barrier, from the bound precursor to the saddle", "eV": {"r²SCAN+rVV10": 0.84, "HSE06-D3(BJ)": 1.0, "optB88-vdW": 0.98, "rev-vdW-DF2": 0.98}, "agreement": "The slab's 4 methods with dispersion span 0.16 eV, or 19% of r²SCAN+rVV10's value."}, {"quantity": "that top less the same reaction's on the clean face, each from its own reactants apart, in its own cell and at its own best site, which needn't be the same one", "eV": {"r²SCAN+rVV10": 0.59, "HSE06-D3(BJ)": 0.7, "optB88-vdW": 0.74, "rev-vdW-DF2": 0.72}, "agreement": "The slab's 4 methods with dispersion agree on the sign, and span 0.15 eV, or 25% of r²SCAN+rVV10's value."}, {"quantity": "reaction energy with its last product in the gas, from the layer and the gas apart", "eV": {"r²SCAN+rVV10": 0.12, "HSE06-D3(BJ)": 0.03, "optB88-vdW": 0.11, "rev-vdW-DF2": 0.32}, "agreement": "The slab's 4 methods with dispersion agree on the sign, and span 0.29 eV, or 242% of r²SCAN+rVV10's value."}], "states": [{"state": "the reaction's top", "energy_eV": 0.18, "lengths_Å": {"H98–Cl139": 1.47, "Mo138–O97": 1.99, "O97–H98": 1.31, "Mo138–Cl139": 2.63}, "height_of_its_Mo_above_the_undisturbed_layer's_highest_heavy_atom_Å": -0.5, "bonded_neighbours_Å": {"O97": "Si79 1.66, Mo138 1.99", "H98": "Cl139 1.47", "Mo138": "O97 1.99, Cl143 2.23, Cl142 2.24, Cl141 2.31, Cl140 2.35, Cl139 2.63", "Cl139": "H98 1.47, Mo138 2.63"}, "bader_charges_e": {"O97": -1.38, "H98": 0.52, "Mo138": 2.2, "Cl139": -0.47}, "moments_muB": {"cell": 1.0, "Mo138": 0.8}, "gap_eV": {"r²SCAN+rVV10": 0.63, "HSE06-D3(BJ)": 1.81}, "dipole_e_Å": -0.05}, {"state": "the surface without what leaves", "energy_eV": 0.12, "lengths_Å": {"Mo138–O97": 1.8}, "height_of_its_Mo_above_the_undisturbed_layer's_highest_heavy_atom_Å": -0.6, "bonded_neighbours_Å": {"O97": "Si79 1.68, Mo138 1.80", "Mo138": "O97 1.80, Cl142 2.24, Cl143 2.24, Cl141 2.32, Cl140 2.35"}, "bader_charges_e": {"O97": -1.24, "Mo138": 2.22}, "moments_muB": {"cell": 1.0, "Mo138": 0.78}, "gap_eV": {"r²SCAN+rVV10": 0.88, "HSE06-D3(BJ)": 2.09}, "dipole_e_Å": -0.2}], "positions_Å": {"the reaction's top": "Si79 11.26 6.56 14.76; O97 11.75 5.35 15.77; H98 12.48 4.28 15.56; Mo138 12.20 5.20 17.71; Cl139 13.33 3.31 16.25; Cl140 10.26 3.89 17.86; Cl141 14.05 6.54 17.35; Cl142 11.04 6.95 18.46; Cl143 13.14 4.21 19.47"}, "notes_on_the_results": {"doubts": ["In DFT its products didn't keep the equation's bonds while they lay together on the surface, so only their energy apart is given."]}}, {"sort": "an attack across the Si–O bond that anchors the inhibitor", "equation": "O–[C₃H₉Si]* + MoCl₅ → O–MoCl₄* + [C₃H₉Si]Cl", "outcome": "DFT converged a saddle. On the way in between the inhibitors, the potential found no hump that lay above both its own top of the reaction and a level 1.1 eV under the gas.", "doubts": ["Some of these results are doubtful; see the notes after them."], "values": [{"quantity": "energy of the saddle, from the layer and the gas apart", "eV": {"r²SCAN+rVV10": 1.19, "HSE06-D3(BJ)": 1.17, "optB88-vdW": 0.98, "rev-vdW-DF2": 1.33}, "agreement": "The slab's 4 methods with dispersion agree on the sign, and span 0.35 eV, or 29% of r²SCAN+rVV10's value."}, {"quantity": "barrier, from the bound precursor to the saddle", "eV": {"r²SCAN+rVV10": 1.85, "HSE06-D3(BJ)": 1.98, "optB88-vdW": 1.84, "rev-vdW-DF2": 1.91}, "agreement": "The slab's 4 methods with dispersion span 0.14 eV, or 8% of r²SCAN+rVV10's value."}, {"quantity": "reaction energy with all the products on the surface, from the layer and the gas apart", "eV": {"r²SCAN+rVV10": -0.32, "HSE06-D3(BJ)": -0.42, "optB88-vdW": -0.42, "rev-vdW-DF2": -0.1}, "agreement": "The slab's 4 methods with dispersion agree on the sign, and span 0.32 eV, or 100% of r²SCAN+rVV10's value."}, {"quantity": "reaction energy with its last product in the gas, from the layer and the gas apart", "eV": {"r²SCAN+rVV10": -0.05, "HSE06-D3(BJ)": -0.1, "optB88-vdW": 0.08, "rev-vdW-DF2": 0.08}, "agreement": "The slab's 4 methods with dispersion disagree on the sign, and span 0.18 eV, about a value near zero."}], "states": [{"state": "the reaction's top", "energy_eV": 1.19, "lengths_Å": {"Si112–Cl139": 3.5, "Mo138–O96": 2.08, "Si112–O96": 2.91, "Mo138–Cl139": 2.34}, "height_of_its_Mo_above_the_undisturbed_layer's_highest_heavy_atom_Å": -0.1, "bonded_neighbours_Å": {"O96": "Si74 1.63, Mo138 2.08", "Si112": "C121 1.82, C113 1.82, C117 1.82", "Mo138": "O96 2.08, Cl143 2.27, Cl141 2.31, Cl142 2.32, Cl140 2.33, Cl139 2.34", "Cl139": "Mo138 2.34"}, "bader_charges_e": {"O96": -1.47, "Si112": 2.84, "Mo138": 2.22, "Cl139": -0.52}, "moments_muB": {"cell": 1.0, "Mo138": 0.8}, "gap_eV": {"r²SCAN+rVV10": 0.5, "HSE06-D3(BJ)": 1.66}, "dipole_e_Å": -0.91}, {"state": "the products on the surface", "energy_eV": -0.32, "lengths_Å": {"Si112–Cl139": 2.17, "Mo138–O96": 1.84, "Si112–O96": 3.94, "Mo138–Cl139": 2.79}, "height_of_its_Mo_above_the_undisturbed_layer's_highest_heavy_atom_Å": -0.2, "bonded_neighbours_Å": {"O96": "Si74 1.65, Mo138 1.84", "Si112": "C121 1.85, C113 1.85, C117 1.85, Cl139 2.17", "Mo138": "O96 1.84, Cl142 2.26, Cl143 2.28, Cl141 2.34, Cl140 2.35, Cl139 2.79", "Cl139": "Si112 2.17, Mo138 2.79"}, "bader_charges_e": {"O96": -1.27, "Si112": 2.92, "Mo138": 2.24, "Cl139": -0.73}, "moments_muB": {"cell": 1.0, "Mo138": 0.79}, "gap_eV": {"r²SCAN+rVV10": 0.88, "HSE06-D3(BJ)": 2.07}, "dipole_e_Å": -0.66}, {"state": "the surface without what leaves", "energy_eV": -0.05, "lengths_Å": {"Mo138–O96": 1.8}, "height_of_its_Mo_above_the_undisturbed_layer's_highest_heavy_atom_Å": -0.4, "bonded_neighbours_Å": {"O96": "Si74 1.66, Mo138 1.80", "Mo138": "O96 1.80, Cl141 2.25, Cl140 2.25, Cl143 2.31, Cl142 2.35"}, "bader_charges_e": {"O96": -1.25, "Mo138": 2.23}, "moments_muB": {"cell": 1.0, "Mo138": 0.78}, "gap_eV": {"r²SCAN+rVV10": 0.98, "HSE06-D3(BJ)": 2.19}, "dipole_e_Å": -0.49}], "notes_on_the_results": {"doubts": ["Its saddle wasn't followed down to the reactants and the products."]}}], "not_searched": ["The clean face's reaction MoCl₅ → MoCl₄* + Cl* wasn't searched here."], "rates": {"celsius": [250, 400, 550], "gas_pressure_Pa": 10, "log10_collisions_with_a_site_per_second": [4.1, 4.1, 4.0], "the_whole_molecule": {"vibrations": "estimated", "entropy_of_adsorption_J_per_mol_K_at_400_C_and_1_bar": -166, "desorption": {"log10_prefactor_per_second_at_400_C": 16.5, "arrhenius_activation_energy_eV_at_400_C": {"r²SCAN+rVV10": 0.51, "optB88-vdW": 0.71, "HSE06-D3(BJ)": 0.67}, "log10_rate_constant_per_second": {"r²SCAN+rVV10": [11.6, 12.7, "at once"], "rev-vdW-DF2": [12.4, "at once", "at once"], "optB88-vdW": [9.6, 11.2, 12.2], "HSE06-D3(BJ)": [10.1, 11.6, 12.5], "spread": [2.8, null, null]}}, "log10_share_of_sites_taken_if_it_did_not_react": {"r²SCAN+rVV10": [-7.4, -8.6, -9.3], "rev-vdW-DF2": [-8.2, -9.2, -9.8], "optB88-vdW": [-5.5, -7.1, -8.1], "HSE06-D3(BJ)": [-6.0, -7.5, -8.4], "spread": [2.7, 2.1, 1.7]}}, "reactions": [{"equation": "O–H* + MoCl₅ → O–MoCl₄* + HCl", "vibrations": "calculated and from the clean face and estimated", "over_its_transition_state_from_the_bound_molecule": {"log10_prefactor_per_second_at_400_C": 12.1, "arrhenius_activation_energy_eV_at_400_C": {"r²SCAN+rVV10": 0.7, "rev-vdW-DF2": 0.85, "optB88-vdW": 0.84, "HSE06-D3(BJ)": 0.87}, "log10_rate_constant_per_second": {"r²SCAN+rVV10": [5.3, 6.8, 7.8], "rev-vdW-DF2": [3.9, 5.7, 6.9], "optB88-vdW": [4.0, 5.8, 6.9], "HSE06-D3(BJ)": [3.7, 5.6, 6.8], "spread": [1.6, 1.2, 1.0]}}, "log10_chance_that_a_colliding_molecule_reacts_before_it_leaves": {"r²SCAN+rVV10": [-6.2, -5.9, -5.6], "rev-vdW-DF2": [-8.4, -7.6, -7.0], "optB88-vdW": [-5.6, -5.4, -5.2], "HSE06-D3(BJ)": [-6.4, -6.0, -5.7], "spread": [2.8, 2.2, 1.8]}, "log10_rate_per_site_per_second_if_it_were_the_only_reaction": {"r²SCAN+rVV10": [-2.1, -1.8, -1.5], "rev-vdW-DF2": [-4.3, -3.5, -3.0], "optB88-vdW": [-1.5, -1.3, -1.2], "HSE06-D3(BJ)": [-2.2, -1.9, -1.6], "spread": [2.8, 2.2, 1.8]}}, {"equation": "O–[C₃H₉Si]* + MoCl₅ → O–MoCl₄* + [C₃H₉Si]Cl, where the inhibitor's group is in square brackets", "vibrations": "estimated", "over_its_transition_state_from_the_bound_molecule": {"log10_prefactor_per_second_at_400_C": 12.1, "log10_rate_constant_per_second": {"r²SCAN+rVV10": [-5.0, -1.2, 1.2], "rev-vdW-DF2": [-5.5, -1.6, 0.9], "optB88-vdW": [-4.8, -1.1, 1.3], "HSE06-D3(BJ)": [-6.2, -2.2, 0.4], "spread": [1.4, 1.1, 0.9]}}, "log10_rate_per_site_per_second_if_it_were_the_only_reaction": {"r²SCAN+rVV10": [-12.4, -9.8, -8.1], "rev-vdW-DF2": [-13.7, -10.8, -8.9], "optB88-vdW": [-10.3, -8.2, -6.8], "HSE06-D3(BJ)": [-12.2, -9.6, -8.0], "spread": [3.4, 2.6, 2.1]}}]}}, "run_times": ["annealing of the layer with the learned potential PET-MAD and D3(BJ), 2 runs (137 to 149 atoms): 374 to 556 s each on 16 vCPUs (AMD EPYC).", "search for the precursor's poses on the layer with the learned potential PET-MAD and D3(BJ), 2 runs (143 to 155 atoms): 639 to 890 s each on 16 vCPUs (AMD EPYC).", "search for the precursor's reaction in the layer with the learned potential PET-MAD and D3(BJ), 4 runs (143 to 155 atoms): 3,064 to 3,653 s each on 16 vCPUs (AMD EPYC).", "r²SCAN+rVV10 relaxation of a molecule in the DFT code, with the learned potential PET-MAD choosing the steps, 4 runs (2 to 14 atoms): 15 to 104 s each on 8 vCPUs (AMD EPYC).", "r²SCAN+rVV10 single point of a molecule in the DFT code, with a search for lower electronic states, 4 runs (2 to 14 atoms): 16 to 61 s each on 8 vCPUs (AMD EPYC).", "r²SCAN+rVV10 relaxation, with the learned potential PET-MAD choosing the steps, 22 runs (129 to 155 atoms): 31 to 626 s each on 16 vCPUs (AMD EPYC, Intel Xeon).", "anneals by molecular dynamics, and relaxations with a learned potential, and not DFT, 6 runs (143 to 155 atoms): 123 to 167 s each on one shared H100.", "r²SCAN+rVV10 single point, with a search for lower electronic states, 16 runs (129 to 155 atoms): 85 to 454 s each on 16 vCPUs (AMD EPYC, Intel Xeon).", "r²SCAN+rVV10 search for a saddle in the DFT code, with the learned potential PET-MAD choosing the steps, 5 runs (143 to 155 atoms): 326 to 878 s each on 16 vCPUs (AMD EPYC, Intel Xeon).", "rev-vdW-DF2 single point, with a search for lower electronic states, 2 runs (137 to 149 atoms): 55 to 59 s each on 16 vCPUs (AMD EPYC).", "optB88-vdW single point, with a search for lower electronic states, 2 runs (137 to 149 atoms): 60 to 127 s each on 16 vCPUs (Intel Xeon).", "HSE06-D3(BJ) single point, with a search for lower electronic states (149 atoms): 14 s on one H200.", "rev-vdW-DF2 single point of a molecule in the DFT code, with a search for lower electronic states, 4 runs (2 to 14 atoms): 15 to 40 s each on 8 vCPUs (AMD EPYC).", "optB88-vdW single point of a molecule in the DFT code, with a search for lower electronic states, 4 runs (2 to 14 atoms): 11 to 38 s each on 8 vCPUs (AMD EPYC).", "HSE06-D3(BJ) single point of a molecule in the DFT code, with a search for lower electronic states (6 atoms): 16 s on one H200.", "HSE06-D3(BJ) single point of a molecule in the DFT code, with a search for lower electronic states, 3 runs (2 to 14 atoms): 14 to 54 s each on 8 vCPUs (AMD EPYC).", "rev-vdW-DF2 single points on 7 structures in the DFT code, with a search for lower electronic states, 2 runs (143 to 155 atoms): 809 to 1,168 s each on 16 vCPUs (AMD EPYC).", "optB88-vdW single points on 7 structures in the DFT code, with a search for lower electronic states, 2 runs (143 to 155 atoms): 903 to 961 s each on 16 vCPUs (AMD EPYC).", "HSE06-D3(BJ) single points on 7 structures in the DFT code, with a search for lower electronic states, 2 runs (143 to 155 atoms): 154 to 165 s each on one H200.", "HSE06-D3(BJ) single point, with a search for lower electronic states (137 atoms): 19 s on one H100.", "r²SCAN+rVV10 force constants by finite differences in the DFT code, 2 runs (137 to 143 atoms): 191 to 1,576 s each on 16 vCPUs (AMD EPYC).", "r²SCAN+rVV10 force constants by finite differences in the DFT code (6 atoms): 446 s on 8 vCPUs (AMD EPYC)."]}